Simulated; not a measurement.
{"formula": "AmTiSi3O9", "space_group": "P-6c2", "property": "orbital make-up of the electronic states", "method": {"name": "r²SCAN+U (U = 1.4 eV on Ti), with Löwdin's projections of the states", "program": "our DFT code", "known_error": "In our tests on eleven compounds of Cr to Ni, VASP's U, which acts on other orbitals than our DFT code's, gave the d states 1 to 9 points more of the valence edge, in one made the lowest empty state another band's, and moved the d states' centre up by up to 0.4 eV and the anion's p down by up to 0.6 in the five where those were compared, while another choice of orbitals often changes a share by 10 to 60% of itself."}, "notes": ["Our DFT code projects the states on free atoms' orbitals, made orthogonal by Löwdin's method, and our own script averages over energy, so counts and shares are approximate.", "A shell's centre is the mean energy of the middle 80% of its filled states, over all its element's atoms, and its marks are the means around their 10% and 90% points. Its count includes its share of the bonds, so a formally empty shell has one too.", "Energies are from the Fermi level, and states are counted down to −12 eV. A shell may have gaps between its marks, so its centre is a mean and needn't be a level. Weight in a distant band can pull a mark far out, and the centre too.", "The U lowers the filled states of the shell that it acts on and raises the empty ones, so these figures depend on its size.", "In reality the 5f states of Am are much changed by spin–orbit coupling and by correlation, which are left out, so their figures are only a rough guide.", "Densities of states are of both spins, and are converged to about 5%, except beside narrow peaks and in dips. Those at the Fermi level are averaged over about 0.1 eV, so beside a steep edge they take in its tail.", "The rest of the states lies in shells that aren't named, such as most elements' outer s, or in no orbital, as between the atoms. Most metals' empty p shells aren't projected on, so their neighbours' counts and shares take in part of that weight.", "The d shell of Am is wide enough to take in part of the neighbours' states, so its weight in the filled states and at the Fermi level can be too high.", "The remaining notes are on the crystal's structure and ground state.", "Nearly all the compounds of Am from which the hull is built are copies of like elements' compounds, so a missing competing phase is likelier than usual.", "A partly filled 5f shell has several states in r²SCAN, and a calculation can end in one that is up to 0.1 eV per atom above the lowest, with another gap and another ranking of the magnetic orders. In our tests against measurement, r²SCAN bound trivalent americium too weakly, by about 0.8 eV for each Am atom, and tetravalent by 0.4. So it can make americium divalent where it really isn't.", "The ground state's moments on americium are the spins alone, without the orbital moments that spin–orbit coupling brings. In trivalent americium, the usual kind, the orbital moment cancels the spin, so americium may really have no moment.", "r²SCAN puts the filled 5f levels of americium too high and the empty ones too low, which can close a gap, and then makes its magnetic order unreliable.", "r²SCAN+U can choose the wrong magnetic order, or give one to a crystal that really has none."], "caution": "Some of these results are doubtful; see the notes after them.", "structure": {"cell": {"a": 6.492, "c": 9.857}, "sites": [["Am", "2a", 0, 0, 0], ["Ti", "2c", "1/3", "2/3", 0], ["Si", "6k", 0.4343, 0.0439, 0.25], ["O", "6k", 0.4114, 0.2834, 0.25], ["O", "12l", 0.0958, 0.4016, 0.1124]], "relaxed_in": "r²SCAN+U (U = 1.4 eV on Ti)", "starting_structure": "a guess, made by putting other elements into another crystal's structure, with its cell estimated from like compounds, by learned potentials and a fit to DFT's volumes"}, "values": {"filled_shells": {"Am 6d": {"electrons_per_atom": 0.7, "centre_eV": -6.19, "lower_mark_eV": -8.4, "upper_mark_eV": -4.4}, "Am 5f": {"electrons_per_atom": 6.8, "centre_eV": -0.29, "lower_mark_eV": -0.5, "upper_mark_eV": -0.1}, "Ti 3d": {"electrons_per_atom": 1.9, "centre_eV": -6.46, "lower_mark_eV": -8.5, "upper_mark_eV": -2.2}, "Si 3p": {"electrons_per_atom": 0.9, "centre_eV": -7.94, "lower_mark_eV": -10.1, "upper_mark_eV": -5.5}, "O 2p": {"electrons_per_atom": 5.1, "centre_eV": -6.16, "lower_mark_eV": -9.3, "upper_mark_eV": -4.2}}, "states_at_the_fermi_level_per_eV_per_atom": 0.32, "mean_states_per_eV_per_atom_in_ranges_from_the_fermi_level": {"−1.5 to 0 eV": 0.33, "−0.3 to 0 eV": 0.85, "0 to 0.3 eV": 0.22, "0 to 1.5 eV": 0.29}, "shares_at_the_fermi_level_percent": {"Am 5f": 76, "Ti 3d": 17, "O 2p": 4, "Si 3p": 1, "the rest": 2}, "states_at_the_fermi_level_per_eV_per_atom_of_its_element": {"Am 6d": 0.011, "Am 5f": 3.45, "Ti 3d": 0.78, "Si 3p": 0.011, "O 2p": 0.022}}, "ground_state": {"method": "r²SCAN+U", "program": "our DFT code", "energy_above_hull_meV_per_atom": 39, "magnetic_order": "ferromagnetic", "kind_of_order_is_decided_in_this_method": false}, "notes_on_the_results": {"notes": ["What a shell has below the lowest energy that is counted, as in the 2s bands of N, O and F, is left out, so its count can be short. That limit may run through a band here, so the marks and centres of Si 3p may depend on it.", "Within 1.5 eV of the Fermi level the density of states, per eV and atom and averaged over about 0.1 eV, is highest (1.50) at −0.35 eV. It stays above half of that from −0.47 to −0.12 eV. Unaveraged, it is under 0.002, as in a gap or a very light band, from about −3.55 to −0.45 eV.", "The remaining notes are on the crystal's structure and ground state.", "The magnetic order is undecided, since the lowest states are too close to rank with confidence.", "The electrons with a U may settle in several states, and this is the lowest that a search found in this cell.", "The crystal comes out as a metal with its U, which suits insulators: a U favours moments, and an order of charges or orbitals that would open a gap can be missed.", "Spin–orbit coupling takes the ground state's density of states at the Fermi level from 0.32 to 0.46 per eV per atom."]}, "run_times": {"this_property": ["Our DFT code, r²SCAN+U single point with density of states (28 atoms, 196 k-points, 1,008-point k-mesh for the density of states, spin-polarised): 3.1 min on 16 vCPUs (Intel Xeon)."]}}